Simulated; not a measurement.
{"property": "core-level binding energies and their shifts (XPS)", "surface": "Si(100)-(2×1), with one Cl on each dimer atom", "species": "SF4 (sulfur tetrafluoride), after a reaction on the surface. It is split into F2S (with no bond to the surface) and 2 × F (bonded to the surface's Si). Within the adsorbate 2 S–F bonds opened. Within the slab 1 Si–Si bond opened.", "structure_from": "r²SCAN+rVV10 in our DFT code relaxed it, after a search with a learned potential. That search was for the whole adsorbate and met this product on the way, so other products may lie lower, and the barrier to it wasn't calculated. In that functional it lies at -2.54 eV from the clean slab and the free adsorbate.", "series": ["Core levels of the products of the adsorption of fluorinating gases on Si(100)-(2×1), with one Cl on each dimer atom, changing the gas", "Core levels of the products of the adsorption of compounds of S on Si(100)-(2×1), with one Cl on each dimer atom, changing the ligands", "Core levels of the products of the adsorption of the compounds MF4 on Si(100)-(2×1), with one Cl on each dimer atom, changing the central atom M", "Core levels of the products of the adsorption of SF4 on Si(100), changing how the surface is ended"], "slab": "The slab was cut from the bulk crystal, with 7 atomic layers and an H-capped back. The lowest 2 layers and their H are held. Here its cell has 56 Si, 16 H, 8 Cl, S and 4 F in all, on 1.18 nm², which makes 0.85 of the added species per nm².", "definition": "A binding energy is the energy that takes one electron out of that atom's core shell, with the other electrons relaxed and the nuclei held, as in the main line of an X-ray photoelectron spectrum (XPS). It counts from the clean face's vacuum level, with the substrate's own lines held where they are on the clean face, as spectra are aligned in practice. A measured spectrum counts from the sample's Fermi level, and so lies several eV lower, so it's the distances between the lines here, the substrate's included, that compare with one. A shift is this line less the other, so that a positive one is a higher binding energy. Its initial-state part is the change in the depth of the shell's Kohn–Sham level without a hole, and its final-state part is the rest, which is negative where the hole is better screened. Satellites, multiplets and vibrations are left out.", "method": "Plane-wave PAW DFT in VASP 6.6.1, in r²SCAN, HSE06 and PBEsol, all on that one structure, with a cutoff of 450 eV, real-space projectors, Gaussian smearing of 0.05 eV, a shifted 2×2 mesh, and the Coulomb kernel cut off across the vacuum. The PAW files are Si_GW, H, Cl_GW, S_GW and F. Each energy is the difference of two self-consistent total energies, with and without the hole (ΔSCF). The hole is spherical and has no spin, and the rest of the core is frozen. The runs have no spin. The electron leaves the slab. Our own classical correction turns the thin slab, with a hole in every cell, into a thick solid with one hole. It treats the hole as a charge in a layered dielectric (after Komsa and Pasquarello, Phys. Rev. Lett. 110, 095505, 2013), whose permittivity is the slab's own answer to a field in r²SCAN. With a hole the bands' fillings are held, with few or no empty bands, so VASP's warnings of too few bands and of their order are expected. The energy is minimised until a step gains under 3 meV, or for at most 16 steps (twice, if those still gain over 30), in PBEsol from the ground state's orbitals, and then in each other functional from the last one's. That aims at the state which grows out of the ground state, though where the hole pulls an empty level down, electrons can drift into it. HSE06 took one point of that mesh, plus r²SCAN's change from there to the whole mesh. Charges are Bader's, from critic2, and count the hole's own. They're only a rough guide to a shift, since a hole makes its atom's basin swell, and the border between two atoms of one element moves easily. So a species' gain of Bader electrons overstates what the hole draws from the slab, most of all where its atom is bonded to the surface. A bond here is a distance within about 0.4 Å of the sum of two covalent radii.", "scale": "The calculation gives only differences, so each functional is made to match one measured line of each element, which no shift depends on: F 1s at 694.31 eV in HF gas (as given by Beach, 1985); S 2p3/2 at 170.2 eV in H2S gas (as given by Jolly, 1980); Si 2p3/2 at 107.1 eV in SiH4 gas (our estimate from the 107.3 eV that Ozaki et al., 2016 give for Si 2p, which we take for the doublet's centre).", "known_errors": "Our lab check was on bare and ended faces of Si, Ge, diamond and SiC, small organic molecules on Si and Ge, and bare III–V faces. r²SCAN missed 31 measured shifts between two lines of one element in one sample by 0.12 eV on average, or 25% of their mean size (HSE06 by 0.12 eV and PBEsol by 0.14 eV), and by 0.6 at most, and had the right sign in 24 of the 25 of 0.2 eV or more. It missed 6 distances between lines of unlike elements by 0.17 eV on average, or 0.06% (HSE06 by 0.16 eV and PBEsol by 0.24 eV), and by 0.3 at most. In a change of those from one species or surface to another it missed by 0.23 eV, or 25% of the changes' mean size. That met our own marks. It had no case like this one, with such a species on this sort of substrate, so these values' errors may be larger. On the molecules by which we chose the PAW files, r²SCAN's shifts differed on average from those of all-electron PySCF, whose whole core relaxes, by 0.03 eV for F (3%; 8 molecules; 0.01 eV in the final-state part alone), 0.29 eV for S (6%; 6 molecules; 0.05 eV in the final-state part alone) and 0.18 eV for Si (7%; 6 molecules; 0.11 eV in the final-state part alone). In tests on a few insulators and semiconductors, a line moved by 0.03 eV on average and 0.16 at most with the holes twice as far apart, at the same coverage (21 holes, in PBEsol); by 0.03 eV on average and 0.10 at most with a thicker slab (9 holes, in PBEsol); by 0.01 eV on average and 0.08 at most with a finer k-mesh (15 holes, in PBEsol); by 0.03 eV on average and 0.13 at most with a cutoff of 600 eV and exact projectors (9 holes, in r²SCAN). No shift of a surface species from a free molecule was checked against measurements, and such a one also has the error of the face's vacuum level. The lines are for this coverage, and include the field of the species in the other cells. In three PBEsol tests outside metals, a quarter of the coverage moved a line by 0.14 to 0.37 eV, or 14 to 27% of the species' change to the vacuum level. A line also depends on its structure: bonds 0.02 Å shorter moved one molecule's Hf 4f by 0.22 eV.", "substrate": {"about": "Its own lines are of a hole on one atom near the clean slab's middle, which is only 6 Å under its outermost atoms, moved by their initial-state shifts to the mean of that element's atoms there.", "binding_energy_eV": {"Si 2p3/2": {"r²SCAN": 104.93, "HSE06": 105.07, "PBEsol": 105.01}}, "standard_deviation_of_those_atoms'_levels_in_r²SCAN_eV": {"Si": 0.14}, "electronic_permittivity_in_the_slab's_middle_in_r²SCAN": 11.3, "change_of_the_vacuum_level_from_the_clean_face's_in_r²SCAN_eV": 0.18}, "lines": [{"line": "F 1s", "atom": "F1", "which_is": "F, bonded to Si of the surface", "atoms_like_it_with_itself": 1, "bond_lengths_ang": {"surface Si": [1.62]}, "height_over_the_clean_face's_outermost_heavy_atom_ang": -2.0, "binding_energy_eV": {"r²SCAN": 691.11, "HSE06": 691.05, "PBEsol": 691.0}, "shifts": [{"from": "free SF4's F bonded to S (the mean of 4 such atoms, at 693.94 eV in r²SCAN, which lie from 692.80 to 695.08)", "eV": {"r²SCAN": -2.83, "HSE06": -2.87, "PBEsol": -2.88}, "initial-state_part_in_r²SCAN_eV": -0.5, "final-state_part_in_r²SCAN_eV": -2.33}], "in_r²SCAN": {"bader_charge_without_and_with_the_hole_e": [-0.89, -0.11], "species'_gain_of_bader_electrons_with_the_hole": 0.17, "correction_for_the_hole's_images_already_included_eV": 2.53}}, {"line": "F 1s", "atom": "F2", "which_is": "F, bonded to Si of the surface", "atoms_like_it_with_itself": 1, "bond_lengths_ang": {"surface Si": [1.62]}, "height_over_the_clean_face's_outermost_heavy_atom_ang": -1.4, "binding_energy_eV": {"r²SCAN": 691.57, "HSE06": 691.52, "PBEsol": 691.41}, "shifts": [{"from": "free SF4's F bonded to S (the mean of 4 such atoms, at 693.94 eV in r²SCAN, which lie from 692.80 to 695.08)", "eV": {"r²SCAN": -2.37, "HSE06": -2.4, "PBEsol": -2.47}, "initial-state_part_in_r²SCAN_eV": -0.1, "final-state_part_in_r²SCAN_eV": -2.27}], "in_r²SCAN": {"bader_charge_without_and_with_the_hole_e": [-0.88, -0.1], "species'_gain_of_bader_electrons_with_the_hole": 0.18, "correction_for_the_hole's_images_already_included_eV": 2.57}}, {"line": "S 2p3/2", "atom": "S3", "which_is": "S in F2S (which has no bond to the surface), bonded to 2 F", "atoms_like_it_with_itself": 1, "bond_lengths_ang": {"F": [1.6, 1.6]}, "height_over_the_clean_face's_outermost_heavy_atom_ang": 1.6, "rerun": "So r²SCAN and HSE06 were run again from r²SCAN's own ground state, which stops sooner, with less of that transfer, and those are the values here. Where a transfer is real, the first value may be the better one. PBEsol's correction for the images takes the new dipole too. At first r²SCAN gave 171.14 eV.", "doubt": "Its energy was slow to settle, probably as electrons drifted into a level that the hole pulls down. So every functional's value may include some or all of that transfer, and a measured line may be split, or lie higher. ", "binding_energy_eV": {"r²SCAN": 171.57, "HSE06": 171.76, "PBEsol": 171.29}, "shifts": [{"from": "free SF4's S bonded to 4 F", "eV": {"r²SCAN": -5.83, "HSE06": -6.0, "PBEsol": -5.76}, "initial-state_part_in_r²SCAN_eV": -3.88, "final-state_part_in_r²SCAN_eV": -1.95}], "in_r²SCAN": {"bader_charge_without_and_with_the_hole_e": [1.29, 1.34], "species'_gain_of_bader_electrons_with_the_hole": 0.33, "correction_for_the_hole's_images_already_included_eV": 3.04}}, {"line": "F 1s", "atom": "F4", "which_is": "F in F2S (which has no bond to the surface), bonded to S", "atoms_like_it_with_itself": 2, "bond_lengths_ang": {"S": [1.6]}, "height_over_the_clean_face's_outermost_heavy_atom_ang": 2.5, "doubt": "Its energy was slow to settle, probably as electrons drifted into a level that the hole pulls down. So every functional's value may include some or all of that transfer, and a measured line may be split, or lie higher. ", "binding_energy_eV": {"r²SCAN": 692.0, "HSE06": 691.97, "PBEsol": 691.9}, "shifts": [{"from": "free SF4's F bonded to S (the mean of 4 such atoms, at 693.94 eV in r²SCAN, which lie from 692.80 to 695.08)", "eV": {"r²SCAN": -1.94, "HSE06": -1.95, "PBEsol": -1.98}, "initial-state_part_in_r²SCAN_eV": -0.23, "final-state_part_in_r²SCAN_eV": -1.71}], "in_r²SCAN": {"bader_charge_without_and_with_the_hole_e": [-0.66, 0.04], "species'_gain_of_bader_electrons_with_the_hole": 0.21, "correction_for_the_hole's_images_already_included_eV": 3.2}}, {"line": "Si 2p3/2", "atom": "Si5", "which_is": "surface Si bonded to Cl and 2 Si, and to F of the species", "atoms_like_it_with_itself": 2, "bond_lengths_ang": {"Cl": [2.03], "Si": [2.33, 2.33], "species F": [1.62]}, "height_over_the_clean_face's_outermost_heavy_atom_ang": -1.9, "binding_energy_eV": {"r²SCAN": 106.94, "HSE06": 107.09, "PBEsol": 106.8}, "shifts": [{"from": "the substrate's own line", "eV": {"r²SCAN": 2.02, "HSE06": 2.02, "PBEsol": 1.79}, "initial-state_part_in_r²SCAN_eV": 1.35, "final-state_part_in_r²SCAN_eV": 0.67}], "in_r²SCAN": {"bader_charge_without_and_with_the_hole_e": [1.33, 0.61], "range_of_the_like_atoms'_initial-state_shifts_from_this_one_eV": [0.0, 0.09], "correction_for_the_hole's_images_already_included_eV": 2.52}}], "agreement_of_the_functionals": {"shifts_whose_sign_they_agree_on": 5, "shifts_whose_sign_they_disagree_on": 0, "their_mean_span": "0.13 eV, or 5% of the shifts' mean size"}, "clean_face's_top_atoms'_binding_energies_in_r²SCAN_eV": ["Si bonded to Cl and 3 Si, 1.9 Å deep: 105.80", "Si bonded to 4 Si, 3.2 Å deep: 104.85"], "structure": {"about": "In Å, with z along the outward normal. The atoms with lines are numbered, and the rest of the species and the slab's nearest atoms follow.", "cell_ang": [[10.872, 0.0, 0.0], [0.0, 10.872, 0.0], [0.0, 0.0, 24.0]], "atoms": ["F1 0.00 0.00 0.00", "F2 2.83 -2.93 0.67", "S3 3.83 -1.83 3.65", "F4 5.15 -2.20 4.48", "Si5 3.93 -3.96 0.08", "F 3.04 -3.20 3.91", "Si 1.13 -1.15 0.16", "Cl 4.79 -4.82 1.70", "Si 2.65 -5.45 -1.16", "Si 5.44 -2.66 -1.14", "Si -1.87 1.87 0.08", "Cl 1.18 -1.24 2.21", "Cl -1.46 1.47 2.05", "Si 2.80 -0.03 -1.08", "Si 0.02 -2.80 -1.10", "Si -2.79 0.07 -1.15", "Si -0.07 2.79 -1.13", "Si 1.38 1.38 -2.38", "Si -1.39 -1.39 -2.39", "Cl 6.94 -1.38 2.00", "Cl 4.12 1.32 2.09"]}, "run_times": ["the ground state of a slab in VASP, in PBEsol and then r²SCAN, with its answer to a field (85 atoms): 691 s on 16 vCPUs (AMD EPYC).", "the ground state of a slab in VASP, in PBEsol and then r²SCAN and then HSE06 (85 atoms): 887 s on 16 vCPUs (Intel Xeon).", "a core hole of a slab in VASP, in PBEsol and then r²SCAN, 5 runs (85 atoms): 244 to 479 s each on 16 vCPUs (AMD EPYC, Intel Xeon).", "a core hole of a slab in VASP, in PBEsol and then r²SCAN and then HSE06, 5 runs (85 atoms): 383 to 790 s each on 16 vCPUs (AMD EPYC, Intel Xeon).", "a core hole of a slab in VASP, in r²SCAN (85 atoms): 524 s on 16 vCPUs (AMD EPYC).", "a core hole of a slab in VASP, in r²SCAN and then HSE06 (85 atoms): 938 s on 16 vCPUs (AMD EPYC)."]}